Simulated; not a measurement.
{"formula": "MnZrSnSe3", "space_group": "Cmcm", "property": "magnetic ground state among collinear orders", "method": {"name": "r²SCAN+rVV10", "program": "dft", "known_error": "On metals of V to Ni other than oxides and halides in our tests, it told rightly whether a magnet has a net moment or is an antiferromagnet in 82 of 96, made strong magnets' net moments 14% too large on average, and gave moments to 13 of 22 that have no magnetic order. Its competing phases and elements may have used any of our builds. Put on one zero, their energies agreed within 0.13 meV per atom in nine of ten, but about one magnetic run in fifty ended in another state."}, "notes": ["The moments are spins alone, and a site's is that within a sphere whose radius is about 0.4 of its atom's shortest bond.", "The values with spin–orbit coupling rest on a further run, with no atom moved and the spins started along c. All the others leave it out.", "Plain r²SCAN's moments in the antiferromagnetic metals that we tested were about right where the measured ones are large, but 1 to 2 μB too high where those are about 2 μB or less. Plain r²SCAN also gives moments, small or large, to many metals that have no magnetic order.", "Without a U, r²SCAN+rVV10 can turn an insulating sulfide or selenide with moments into a metal, as r²SCAN did GaV₄S₈ in our tests, though most such metals had no gap in HSE06 either."], "caution": "Some of these results are doubtful; see the notes after them.", "structure": {"cell": {"a": 3.808, "b": 13.883, "c": 10.244}, "sites": [["Mn", "4c", 0, 0.4528, 0.25], ["Zr", "4a", 0, 0, 0], ["Sn", "4c", 0, 0.7902, 0.25], ["Se", "4c", 0, 0.0707, 0.25], ["Se", "8f", 0, 0.3613, 0.0376]], "relaxed_in": "r²SCAN+rVV10", "starting_structure": "a calculated one from the Alexandria database"}, "values": {"magnetic_order": "antiferromagnetic", "kind_of_order_is_decided_in_this_method": true, "net_moment_μB_per_formula_unit": 0.0, "site_moments_μB": {"Mn": [3.63, -3.63], "Zr": [0.32, -0.32], "Sn": [0.11, -0.11]}, "with_spin_orbit": {"sizes_of_spin_moments_μB": {"Mn": 3.62, "Zr": 0.31}}, "without_it_on_the_same_k_points": {"sizes_of_spin_moments_μB": {"Mn": 3.62, "Zr": 0.32}}, "list_of_orders": [{"order": "the ground state's order (spins opposed in none of the Mn–Mn pairs at 3.79 Å, none at 5.31 Å and all at 7.27 Å)", "energy_meV_per_magnetic_atom": -14.2}, {"order": "parallel spins on Mn with Zr opposed", "energy_meV_per_magnetic_atom": 0}, {"order": "spins opposed in none of the Mn–Mn pairs at 3.79 Å, half at 5.31 Å and all at 7.27 Å", "energy_meV_per_magnetic_atom": 120}, {"order": "spins opposed in none of the Mn–Mn pairs at 3.79 Å, half at 5.31 Å and none at 7.27 Å", "energy_meV_per_magnetic_atom": 134}, {"order": "spins opposed in all of the Mn–Mn pairs at 3.79 Å, all at 5.31 Å and half at 7.27 Å", "energy_meV_per_magnetic_atom": 146}]}, "ground_state": {"method": "r²SCAN+rVV10", "program": "dft", "energy_above_hull_meV_per_atom": 190}, "notes_on_the_results": {"notes": ["By their coarse meshes of k-points, the list's energies can be several meV off.", "Started from a learned potential's guess instead, DFT relaxes the crystal into another form, with space group Cmcm and 22.78 Å³ per atom, which is 13 meV per atom lower, and which the energy above the hull doesn't count. That form is antiferromagnetic, with moments of up to 3.77 μB within atomic spheres.", "Spins are parallel out to 6.52 Å, and opposed in all of the Mn–Mn pairs at 7.20 Å and in none at 7.62 Å. The spins form alternating (012) layers, 2.4 Å apart.", "This is the lowest state found from ten collinear starts. The list's distances and energies, per Mn, are from rougher runs with fewer k-points, on the structure relaxed from parallel spins. With the two compared states relaxed and with the full k-points, this state lies 15.3 meV per Mn below the state whose large Mn spins are parallel. The list leaves out further states, from +275 up."]}}